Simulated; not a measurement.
{"formula": "YAgMgF6", "space_group": "P4_2nm", "property": "point defect", "of": {"defect": "V on Mg's site"}, "method": {"name": "r²SCAN supercell at one k-point, searched from several starting structures in PBEsol, corrected for its size, and set against HSE06's band edges", "program": "VASP 6.6.1, with our DFT code for the band edges and the permittivity, and pydefect 0.10.1 for the correction", "known_error": "Twenty-nine levels of Ti to Cu, nearly all in tetrahedral semiconductors, were 0.2 eV from measured ones on average, but both in gaps of over 3.5 eV were 0.8 too high; formation energies were 0.5 eV off for Schottky and Frenkel pairs, nearly all in halides, and a like calculation of neutral oxygen vacancies was 0.8 eV off."}, "notes": ["Charges from +3 to −3 were calculated, in a supercell of 72 atoms whose images lie 10.2 Å apart. There, at one mean-value k-point, away from Γ, VASP relaxed 41 defect structures with PBEsol, and then, with r²SCAN, the best at each charge that the defect held. A relaxation stops, often at its first step in the second functional, once it is predicted to gain under 4 meV more in the first or 8 meV in the second, and that gain is counted. One that runs out of steps may have up to 50 meV left. The size correction (after Kumagai and Oba) uses a static permittivity of 6.0 to 7.1 by axis.", "Only the nearest neighbours are listed, so longer bonds may be left out.", "The remaining notes are on the crystal's structure and ground state.", "r²SCAN puts Cu's and Ag's filled d levels too high, so such a compound's gap is typically 1 to 2 eV too narrow, and can close."], "caution": "Some of these results are doubtful; see the notes after them.", "values": {"stable_charges": null, "transition_levels": null}, "structure": {"cell": {"a": 5.111, "c": 10.054}, "sites": [["Ag", "2a", 0, 0, 0], ["Y", "2a", 0, 0, 0.3283], ["Mg", "2a", 0, 0, 0.6669], ["F", "4c", 0.1736, 0.1736, 0.5092], ["F", "4c", 0.2011, 0.2011, 0.8031], ["F", "4c", 0.2267, 0.2267, 0.1856]], "relaxed_in": "r²SCAN", "starting_structure": "a calculated one from the Alexandria database"}, "ground_state": {"method": "r²SCAN", "program": "our DFT code", "energy_above_hull_meV_per_atom": 92, "magnetic_order": "none"}, "notes_on_the_results": {"notes": ["The band edges are HSE06's, by our DFT code, 4.9 eV apart. Aligned by the mean electrostatic potential, HSE06's valence-band top lies 1.09 eV below r²SCAN's, and its conduction-band bottom 0.52 eV above r²SCAN's, whose gap is 3.31 eV with the supercell's settings. Unless it is said below, a deep level stays put while those edges move, so its depth changes by that edge's shift.", "The defect's levels aren't settled, since at a charge of +3 and +2 a run didn't finish or didn't settle.", "The study goes on without counting those runs of the defect, so none of the numbers below is settled. That leaves no calculated state at a charge of +3 and +2, though one there may be stable. It may lie far lower, so any formation energy below may be far too high, and any charge beyond those that were calculated is a guess. As the Fermi level rises through the gap, the defect's charge goes from +1 to 0, then −2. (+1/0) lies 2.77 eV above the valence-band top and 2.16 eV below the conduction-band bottom. (0/−2) lies 4.02 eV above the valence-band top and 0.91 eV below the conduction-band bottom. It takes more than one electron at once (negative U), and there the charge −1 lies 0.76 eV higher.", "At a charge of +1, with two unpaired electrons and 98% of the atoms' spin on one V, it has 6 F at 1.94 to 1.98 Å, where Mg had 6 F at 1.98 to 2.02 Å. At a charge of 0, with three unpaired electrons and 98% of the atoms' spin on one V, it has 6 F at 2.07 to 2.11 Å, where Mg had 6 F at 1.98 to 2.02 Å. At a charge of −2, with three unpaired electrons and 96% of the atoms' spin on one V, it has 5 F at 2.05 to 2.11 Å, where Mg had 6 F at 1.98 to 2.02 Å (of which 1 F is now 3.62 Å away), and one Ag atom has moved 2.1 Å off its site.", "Formation energy, not settled: 2.31 eV with the Fermi level in mid-gap (−0.15 eV at the valence-band top and 0.79 eV at the conduction-band bottom), under the conditions of growth that favour the defect most, with chemical potentials, counted from the elements at 0 K, of −7.21 eV for V and −7.10 eV for Mg, in equilibrium with solid MgF₂ from the Materials Project, solid YAgF₄ (structure by analogy), solid Ag₂F from the Materials Project, solid YF₃ from the Materials Project and solid Ag₂VF₆ from our own calculations. Where the energy is below zero, the defect would form until it had moved the Fermi level. These energies put the crystal 92 meV per atom above its competing phases of other formulas, so it is taken as level with them, which narrows the chemical potentials' range or fixes them.", "At a charge of 0 the defect can capture a hole from the valence-band top, which frees 2.77 eV. Its luminescence isn't settled, since its levels aren't, so these numbers are only for information. The atoms then move, by 2.1 amu^½ Å in mass-weighted distance, and give 1.45 eV to phonons, so the emission peaks at 1.32 eV. Of that relaxation, 0.50 eV is the correction for the cell's size, mostly for the ions' polarisation beyond it. The motion and its forces are only those within the cell. By the forces that set off that motion, the phonons' mean energy is 49 meV, and so the Huang–Rhys factor is 30. That makes the band 0.62 eV wide at half its height in the cold, and 0.73 eV at 300 K. The two states' parabolas cross 0.30 eV up, which is the classical barrier to capture without light. Any error in HSE06's gap passes into these energies.", "At a charge of +3, +2, 0 and −3 at least one starting structure didn't settle, or rearranged the whole cell, and is left out. Where V has a partly filled d or f shell, its levels are less sure, since r²SCAN misplaces such a shell."]}, "run_times": {"this_property": ["Our DFT code, r²SCAN single point (18 atoms, 75 k-points): 9 s on 4 vCPUs (Intel Xeon).", "Our DFT code, HSE06 single point with band energies (18 atoms, 18 k-points, bands at 1 k-point): 32 s on 16 vCPUs (AMD EPYC).", "Our DFT code, r²SCAN single point with band energies (18 atoms, 64 k-points, bands at 4 k-points): 12 s on 4 vCPUs (Intel Xeon).", "Our DFT code, r²SCAN DFPT Γ-point phonons, permittivity and Born charges with their ground state (18 atoms, 75 k-points, further k-points of its own for the field's response): 54 s on 16 vCPUs (AMD EPYC).", "pydefect, finite-size charge corrections, 36 runs: 2 to 5 s each on 4 vCPUs, summing to 1.8 min.", "Its runs, timed or not, include those on the perfect crystal, and any on an element, but not those behind its hull of competing phases."]}}